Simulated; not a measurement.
{"formula": "Na3MnZr2Se6", "space_group": "C2/m", "property": "magnetic ground state among collinear orders", "method": {"name": "r²SCAN", "program": "dft", "known_error": "On metals of V to Ni other than oxides and halides in our tests, it told rightly whether a magnet has a net moment or is an antiferromagnet in 82 of 96, made strong magnets' net moments 14% too large on average, and gave moments to 13 of 22 that have no magnetic order. Its competing phases and elements may have used any of our builds. Put on one zero, their energies agreed within 0.13 meV per atom in nine of ten, but about one magnetic run in fifty ended in another state."}, "notes": ["The moments are spins alone, and a site's is that within a sphere whose radius is about 0.4 of its atom's shortest bond.", "Plain r²SCAN's moments in the antiferromagnetic metals that we tested were about right where the measured ones are large, but 1 to 2 μB too high where those are about 2 μB or less. Plain r²SCAN also gives moments, small or large, to many metals that have no magnetic order.", "Without a U, r²SCAN can turn an insulating sulfide or selenide with moments into a metal, as r²SCAN did GaV₄S₈ in our tests, though most such metals had no gap in HSE06 either."], "caution": "Some of these results are doubtful; see the notes after them.", "values": {"magnetic_order": "antiferromagnetic", "kind_of_order_is_decided_in_this_method": false, "net_moment_μB_per_formula_unit": 0.0, "site_moments_μB": {"Mn": [4.39, -4.39], "Zr": [0.21, -0.21]}, "list_of_orders": [{"order": "parallel spins", "energy_meV_per_magnetic_atom": 0}, {"order": "the ground state's order (spins opposed in none of the Mn–Mn pairs at 6.75 Å and all at 7.30 Å)", "energy_meV_per_magnetic_atom": 3.9}, {"order": "spins opposed in 1/3 of the Mn–Mn pairs at 6.75 Å and none at 7.30 Å", "energy_meV_per_magnetic_atom": 25}, {"order": "spins opposed in 2/3 of the Mn–Mn pairs at 6.75 Å and all at 7.30 Å", "energy_meV_per_magnetic_atom": 38}]}, "structure": {"cell": {"a": 6.749, "b": 11.681, "c": 7.301, "beta": 107.94}, "sites": [["Na", "2a", 0, 0, 0], ["Na", "4g", 0, 0.3337, 0], ["Mn", "2d", 0, 0.5, 0.5], ["Zr", "4h", 0, 0.1666, 0.5], ["Se", "4i", 0.2401, 0, 0.7229], ["Se", "8j", 0.2413, 0.333, 0.7224]], "relaxed_in": "r²SCAN", "starting_structure": "a calculated one from the Alexandria database"}, "ground_state": {"method": "r²SCAN", "program": "dft", "energy_above_hull_meV_per_atom": 15}, "notes_on_the_results": {"notes": ["By their coarse meshes of k-points, the list's energies can be several meV off.", "The magnetic order is undecided, since the lowest states are too close to rank with confidence. One of them has a net moment of 4.0 μB per formula unit, and the values are for another. Spins are parallel out to 6.75 Å, and opposed in all of the Mn–Mn pairs at 7.30 Å and in all at 8.28 Å. The spins form alternating (001) layers, 6.9 Å apart. With its spins parallel, the net moment is 4.01 μB per formula unit, which counts the spin outside the spheres too.", "This is the lowest state found from seven collinear starts. The list's distances and energies, per Mn, are from rougher runs with fewer k-points, on the structure relaxed from parallel spins. With the two compared states relaxed and with the full k-points, this state lies 4.0 meV per Mn below parallel spins. The list leaves out further states, from +39 up.", "The ground state's Fermi level lies about 0.4 eV above a gap of about 0.9 eV, with 2 electrons between them for every 24 atoms."]}}